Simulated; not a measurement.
{"what": "The passage of one Ir atom through graphene with a divacancy.", "series": ["Metals through graphene with a divacancy (the metal changes)", "Ir through openings in graphene (the opening changes)", "Ir through sheets with a divacancy (the sheet changes)"], "method": "Plane-wave PAW DFT in our DFT code, with a smooth cutoff about 570 eV, Gaussian smearing of 0.05 eV, a dipole correction and a search for lower electronic states at each minimum and top. Structures, and every value that names no other method, are from r²SCAN+rVV10 on a shifted 2×2 k-mesh, at its own lattice constant. The values of HSE06+rVV10, rev-vdW-DF2, RPBE are single points at those structures, and not their own minima or saddles. HSE06's rVV10 has our DFT code's own fitted damping. RPBE has no dispersion. Each value under energies includes the change that r²SCAN+rVV10 gave on a shifted 4×4 k-mesh. The periodic cell is neutral, with one guest, and the sheet free-standing, with no substrate, metal film or field. Energies are static, with no zero-point or thermal terms, and with collinear spin and no spin–orbit coupling.", "search": "The learned potential PET-MAD-S 1.6 proposed the structures: it dropped the atom on up to ten spots of each face (or of one, where they're alike) and put it at 16 random places in the sheet, all within 2.5 Å of the defect's middle, and relaxed 1 way through, of which 1 had its minima relaxed in DFT. The minima and tops given here were then relaxed in r²SCAN+rVV10, with every atom free and the cell fixed, the tops by a climbing elastic band. The atom was also dropped into the widest channel in r²SCAN+rVV10 itself. The path is the lowest over all those hops, which may be joined through copies by symmetry. Hops that looked far lower than the highest weren't climbed. No path was tried on which the atom stays behind in place of one of the sheet's, so a lower route may exist.", "lab_check": "The barriers are unchecked, as we found no measured one for a metal's passage through a known opening. Against related measurements, mostly on supported sheets or bulk crystals, r²SCAN+rVV10 missed two of our marks. Taking a top under the free atom's energy plus 0.3 eV as passable, it gave 4 of 5 reported outcomes (3 of them inferred with DFT's help), but not the only one that was blocked, Au at bilayer silica. For K on graphene it gave a binding 46% (0.46 eV) stronger, and a height just over 7% lower, than those on graphite, against marks of 25% and 7%. It met our marks on 6 bond lengths in graphene's holes (1.2% off on average; 4 are EXAFS fits of N-doped carbon powders) and on adatoms' sites and magnetism (5 of 6 right, but not Co's site).", "known_errors": "The search can miss a lower path or minimum. A second one, with other random starts and twice the effort, moved 5 of 58 random cases' barriers by over 0.1 eV: one down by 0.4 eV (53%), and four up by 8 to 14%. Another learned potential led DFT to a barrier over 0.1 eV lower in 2 of 27 (by 4 to 5%), and to such a deeper minimum in 1 of 28 (by 7% of its binding). Cells about twice as large moved 10 barriers by 0.05 eV on average (1.5% of their mean, but 45% of the smallest), and their binding energies by up to 7%, though the cases that depend most on the k-mesh weren't among them. In 4 cases VASP, on the same structures, differed by up to 0.02 eV in the barrier (at most 8%) and up to 0.13 eV in the binding energy (29% of that one).", "definitions": "A minimum counts if the guest has pulled none of the sheet's atoms from its place and lies within 3.3 Å of the defect's axis, or else only where no other was found. A landing is the lowest such one that an atom dropped from that side relaxed into, which can lie within the sheet, or at which the proposed paths stopped at over 0.5 Å from the middle on that side, if the way from there has the same top. A barrier is the path's top over that landing, so it leaves out the energy to get away again afterwards. The binding energy is the free atom's and the empty sheet's, less that of the deepest minimum that counts, which needn't lie on the path. A height is over the sheet's middle plane, as that lies about the atom. The solid metal is fcc Ir.", "empty_sheet": {"cell": "C70", "unstrained_lattice_constant_A": 2.455, "faces_are_alike": true, "widest_straight_channel_radius_to_the_nuclei_A": 1.77, "buckling_A": 0.01, "cell_moment_muB": {"r²SCAN+rVV10": 0.0, "HSE06+rVV10": 0.0, "rev-vdW-DF2": 0.0, "RPBE": 0.0}, "work_function_of_the_upper_face_eV": 4.47, "about": "This is the lowest form that was found from starts near the plain cut. One whose atoms have hopped to other sites could be lower.", "largest_move_as_the_opening_relaxed_A": 0.34}, "free_atom_moment_muB": {"r²SCAN+rVV10": 3.0, "HSE06+rVV10": 3.0, "rev-vdW-DF2": 3.0, "RPBE": 3.0}, "outcome": "In r²SCAN+rVV10 the opening holds the atom 7.4 eV more tightly than the perfect sheet does, so getting away costs more than passing.", "energies": {"barrier_from_above_eV": {"r²SCAN+rVV10": 0.74, "HSE06+rVV10": 0.7, "rev-vdW-DF2": 0.77, "RPBE": 0.96}, "binding_energy_eV": {"r²SCAN+rVV10": 8.61, "HSE06+rVV10": 8.46, "rev-vdW-DF2": 8.36, "RPBE": 7.09}, "top_over_the_free_atom_eV": {"r²SCAN+rVV10": -7.87, "HSE06+rVV10": -7.76, "rev-vdW-DF2": -7.59, "RPBE": -6.13}, "deepest_minimum_over_the_solid_metal_eV": {"r²SCAN+rVV10": -1.03}, "top_over_the_solid_metal_eV": {"r²SCAN+rVV10": -0.29}, "deepest_minimum_over_an_adatom_on_the_perfect_sheet_eV": {"r²SCAN+rVV10": -7.42, "HSE06+rVV10": -7.29, "rev-vdW-DF2": -6.86, "RPBE": -6.44}, "top_over_an_adatom_on_the_perfect_sheet_eV": {"r²SCAN+rVV10": -6.68, "HSE06+rVV10": -6.59, "rev-vdW-DF2": -6.09, "RPBE": -5.48}}, "agreement": {"barrier_from_above": "The 4 functionals span 0.26 eV (35% of r²SCAN+rVV10's value), and agree on the sign.", "binding_energy": "The 4 functionals span 1.52 eV (18% of r²SCAN+rVV10's value), and agree on the sign.", "top_over_the_free_atom": "The 4 functionals span 1.74 eV (22% of r²SCAN+rVV10's value), and agree on the sign."}, "rates": {"about": "log₁₀ of the passages a second of an atom at the upper landing, by Arrhenius's law with an assumed, and not calculated, attempt frequency of 10¹³ per second. It leaves out getting away on the far side, and the atom's leaving by easier ways.", "at_100_C": {"r²SCAN+rVV10": 3.0, "HSE06+rVV10": 3.5, "rev-vdW-DF2": 2.6, "RPBE": 0.0, "spread_in_decades": 3.5}, "at_400_C": {"r²SCAN+rVV10": 7.5, "HSE06+rVV10": 7.8, "rev-vdW-DF2": 7.2, "RPBE": 5.8, "spread_in_decades": 1.9}}, "landing_from_above": {"height_A": 0.75, "nearest_neighbours_A": {"C": [1.99, 1.99, 2.0, 2.0]}, "guest_hirshfeld_moment_muB": 0.49, "guest_bader_charge_e": 0.68, "sheet_bonds_opened": ["C–C from 1.81 to 2.68 Å", "C–C from 1.81 to 2.68 Å"], "largest_move_of_a_sheet_atom_A": 0.63, "cell_moment_muB": {"r²SCAN+rVV10": 1.0, "HSE06+rVV10": 1.0, "rev-vdW-DF2": 1.0, "RPBE": 1.0}, "work_function_of_the_upper_face_eV": 4.47}, "top_of_the_path": {"height_A": 0.0, "nearest_neighbours_A": {"C": [1.87, 1.87, 2.04, 2.04, 2.34, 2.34]}, "guest_hirshfeld_moment_muB": 0.0, "guest_bader_charge_e": 0.67, "sheet_bonds_opened": ["C–C from 1.81 to 2.59 Å", "C–C from 1.81 to 2.59 Å"], "largest_move_of_a_sheet_atom_A": 0.41, "cell_moment_muB": {"r²SCAN+rVV10": 0.0, "HSE06+rVV10": 1.0, "rev-vdW-DF2": 0.0, "RPBE": 0.0}, "about_the_moments": "On the finer k-mesh r²SCAN+rVV10 gives the cell 0.75 μB, so these moments, and the splitting of any levels, come partly from the coarser one.", "work_function_of_the_upper_face_eV": 4.4, "energy_of_bending_the_sheet_alone_eV": 2.73}, "path": {"about": "From above to below, in r²SCAN+rVV10, without the finer mesh. Energies count from the landing from above, and the images' include the smearing's entropy.", "steps": [{"minimum_eV": 0.0, "height_A": 0.75, "nearest_neighbours_A": {"C": [1.99, 1.99, 2.0, 2.0]}}, {"hop": "climbed", "top_eV": 0.72, "images_height_A": [0.75, 0.69, 0.0, -0.67, -0.75], "images_eV": [0.0, 0.08, 0.72, 0.1, 0.0], "images_cell_moment_muB": [1.0, 1.0, 0.0, 1.0, 1.0]}, {"minimum_eV": 0.0, "height_A": -0.75, "nearest_neighbours_A": {"C": [1.99, 1.99, 2.0, 2.0]}}], "crosses_this_far_from_the_axis_A": 0.3}, "structures": {"about": "Cartesian positions in Å, from r²SCAN+rVV10, of the guest and of 24 of the sheet's atoms about its way.", "cell": [[14.728, 0.0, 0.0], [-7.364, 12.755, 0.0], [0.0, 0.0, 14.0]], "empty": ["C -1.94 2.46 0.00", "C -0.87 1.54 0.00", "C -1.89 3.87 0.00", "C 1.89 -3.87 0.01", "C 0.87 -1.54 0.00", "C 1.94 -2.46 0.00", "C 1.77 0.02 0.00", "C 3.10 -0.45 0.00", "C 0.43 2.20 0.00", "C 1.69 1.48 0.00", "C 0.53 3.72 0.00", "C 3.20 -1.84 0.01", "C 4.29 0.30 0.00", "C 2.95 2.32 0.00", "C -4.29 -0.30 0.00", "C -4.23 -1.71 0.00", "C -2.95 -2.32 0.00", "C -3.10 0.45 0.00", "C -1.77 -0.02 0.00", "C -3.20 1.84 0.00", "C -0.53 -3.72 0.00", "C 0.64 -4.52 0.00", "C -1.69 -1.48 0.00", "C -0.43 -2.20 0.00"], "landing_from_above": ["Ir 0.00 -0.01 0.99", "C -1.78 2.47 0.23", "C -0.51 1.84 0.43", "C -1.81 3.89 0.07", "C 1.81 -3.89 0.05", "C 0.51 -1.84 0.39", "C 1.78 -2.47 0.21", "C 1.84 0.48 0.42", "C 3.02 -0.31 0.24", "C 0.66 2.58 0.19", "C 1.89 1.86 0.19", "C 0.63 3.96 -0.02", "C 3.01 -1.74 0.21", "C 4.27 0.37 0.10", "C 3.11 2.53 -0.01", "C -4.27 -0.37 0.07", "C -4.31 -1.79 -0.03", "C -3.11 -2.53 -0.05", "C -3.02 0.31 0.21", "C -1.84 -0.48 0.38", "C -3.01 1.74 0.21", "C -0.63 -3.96 -0.07", "C 0.61 -4.63 -0.05", "C -1.89 -1.86 0.14", "C -0.66 -2.58 0.14"], "top_of_the_path": ["Ir -0.13 -0.23 0.00", "C -1.79 2.45 0.00", "C -0.53 1.77 0.00", "C -1.81 3.88 0.00", "C 1.87 -3.95 0.00", "C 0.69 -1.91 0.00", "C 1.88 -2.54 0.00", "C 1.80 0.43 0.00", "C 3.01 -0.33 0.00", "C 0.64 2.54 0.00", "C 1.88 1.83 0.00", "C 0.63 3.94 0.00", "C 3.07 -1.76 0.00", "C 4.26 0.37 0.00", "C 3.09 2.51 0.00", "C -4.35 -0.36 0.00", "C -4.32 -1.77 0.00", "C -3.09 -2.49 0.01", "C -3.14 0.36 0.00", "C -1.99 -0.36 0.00", "C -3.06 1.78 0.00", "C -0.61 -3.92 0.00", "C 0.63 -4.63 0.00", "C -1.89 -1.78 0.01", "C -0.60 -2.52 0.00"]}, "run_times": ["relaxation with r²SCAN+rVV10 in our DFT code (2 atoms): 4 s on 8 vCPUs (AMD EPYC).", "starting structures, relaxed by the learned potential PET-MAD-S 1.6 (70 atoms): 71 s on 4 vCPUs (AMD EPYC).", "r²SCAN+rVV10 relaxations in our DFT code, with searches for lower electronic states, 21 runs (70 to 71 atoms): 85 to 384 s each on 16 vCPUs (AMD EPYC).", "a search for resting places and paths, by the learned potential PET-MAD-S 1.6 (71 atoms): 106 s on 8 vCPUs (Intel Xeon).", "r²SCAN+rVV10 climbing elastic band in our DFT code, with a search for lower electronic states at its top (71 atoms): 1,435 s on 16 vCPUs (AMD EPYC).", "single points in our DFT code, with searches for lower electronic states, by r²SCAN+rVV10, rev-vdW-DF2, RPBE, 4 runs (1 to 71 atoms): 139 to 527 s each on 16 vCPUs (AMD EPYC).", "HSE06+rVV10 single point in our DFT code, started from r²SCAN+rVV10's, with searches for lower electronic states, 4 runs (1 to 71 atoms): 28 to 66 s each on one H200.", "single points in our DFT code, with searches for lower electronic states, by r²SCAN+rVV10 (70 atoms): 282 s on 16 vCPUs (AMD EPYC).", "r²SCAN+rVV10 relaxation of the solid metal in our DFT code (1 atoms): 9 s on 8 vCPUs (AMD EPYC)."]}